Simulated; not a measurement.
{"formula": "SrGe", "space_group": "Cmcm", "property": "phonon spectrum", "method": {"name": "harmonic phonons by finite displacements in r²SCAN", "program": "The DFT code for the forces and phonopy 4.13 for the interpolation, with our own scripts for the force constants and sums", "known_error": "In our tests on crystals that r²SCAN makes metals without moments, the entropy at 298 K was typically 2% from the measured one and at worst 13% too low (13 crystals), the highest optical frequency at Γ, without any longitudinal shift, typically 4% and at worst 14% (14), and the zone's boundary wasn't tested."}, "notes": ["The force constants are from frozen waves at 12 distinct wavevectors, on a superlattice that is at least 12 Å across.", "The electrons are smeared by 0.15 eV, which weakens any anomaly that comes from the Fermi surface.", "The sums over the modes are given whether or not the crystal survives to each temperature, and leave out anharmonicity, thermal expansion and the electrons' part.", "The k-points can move a metal's low modes far: in our tests a denser mesh raised one by half in one metal, and made a large imaginary one real in another.", "An instability that the Fermi surface causes between the calculated wavevectors could be missed, as could a weak one to a uniform strain.", "The Debye temperature is that of a Debye spectrum with the same mean frequency, and can lie far from the usual one, which rests on the sound waves.", "The dispersion's lines are in the reciprocal axes of the conventional cell, and run from Γ up to the wave that doubles the primitive cell. A point with * is interpolated, which is least sure for the lowest branches, and can make a real mode imaginary.", "Wavevectors q are in the reciprocal axes of the conventional cell. After ≡ comes the shortest equivalent one."], "caution": "The crystal's structure or ground state is in some doubt; see the notes after the results.", "values": {"has_imaginary_modes": false, "highest_frequency_cm-1": 193, "optical_frequencies_at_gamma_cm-1": [86, 105, 119, 123, 126, 138, 144, 188, 193], "frequencies_at_zone_boundary_cm-1": {"q = (1, 0, 0) ≡ (0, 1, 0)": [49, 51, 79, 90, 92, 115, 118, 120, 128, 153, 187, 187], "q = (1/2, 1/2, 0)": [70, 89, 95, 96, 99, 106, 122, 127, 128, 145, 184, 188], "q = (1/2, 1/2, 1/2)": [86, 86, 99, 99, 112, 112, 118, 118, 142, 142, 176, 176], "q = (1, 0, 1/2) ≡ (0, 1, 1/2)": [91, 91, 97, 97, 98, 98, 121, 121, 147, 147, 175, 175], "q = (0, 0, 1/2)": [93, 93, 98, 98, 113, 113, 120, 120, 129, 129, 172, 172]}, "dispersion_cm-1": {"(ζ, 0, 0)": {"ζ = 0": [0, 0, 0, 86, 105, 119, 123, 126, 138, 144, 187, 193], "ζ = 1/4*": [42, 51, 72, 92, 107, 115, 118, 118, 140, 149, 186, 191], "ζ = 1/2": [73, 88, 94, 97, 101, 106, 122, 122, 133, 145, 184, 188], "ζ = 3/4*": [66, 74, 78, 98, 105, 106, 120, 125, 127, 146, 185, 188], "ζ = 1": [49, 51, 79, 90, 92, 115, 118, 120, 128, 153, 187, 187]}, "(0, ζ, 0)": {"ζ = 0": [0, 0, 0, 86, 105, 119, 123, 126, 138, 144, 187, 193], "ζ = 1/4*": [17, 18, 29, 86, 103, 118, 124, 127, 134, 147, 187, 192], "ζ = 1/2": [33, 33, 56, 84, 100, 115, 125, 127, 128, 150, 187, 189], "ζ = 3/4*": [45, 46, 78, 81, 95, 114, 122, 124, 127, 152, 187, 187], "ζ = 1": [49, 51, 79, 90, 92, 115, 118, 120, 128, 153, 187, 187]}, "(0, 0, ζ)": {"ζ = 0": [0, 0, 0, 86, 105, 119, 123, 126, 138, 144, 187, 193], "ζ = 1/8*": [23, 29, 42, 90, 106, 119, 122, 128, 135, 143, 184, 189], "ζ = 1/4*": [48, 56, 80, 99, 108, 114, 126, 127, 129, 138, 178, 181], "ζ = 3/8*": [73, 79, 102, 109, 110, 114, 115, 121, 130, 133, 174, 174], "ζ = 1/2": [93, 93, 98, 98, 113, 113, 120, 120, 129, 129, 172, 172]}}, "density_of_states": {"bin_width_cm-1": 10, "percent_of_modes": [0, 0, 0, 1, 1, 2, 3, 4, 7, 12, 13, 12, 11, 9, 8, 0, 0, 8, 8, 0]}, "mean_frequency_cm-1": 119, "mean_frequency_by_element_cm-1": {"Sr": 109, "Ge": 129}, "debye_temperature_of_the_mean_frequency_K": 228, "widest_gap_cm-1": 18, "branch_groups": [{"branches": 10, "range_cm-1": [0, 153], "kinetic_energy_percent": {"Sr": 59, "Ge": 41}}, {"branches": 2, "range_cm-1": [171, 193], "kinetic_energy_percent": {"Ge": 93}}], "zero_point_energy_meV_per_atom": 22.1, "vibrational_free_energy_meV_per_atom": {"50 K": 21, "100 K": 16, "200 K": -9, "298 K": -45, "600 K": -202, "1000 K": -469}, "vibrational_entropy_J_per_K_mol_atoms": {"50 K": 5.1, "100 K": 15.8, "200 K": 30.9, "298 K": 40.4, "600 K": 57.6, "1000 K": 70.2}, "isochoric_heat_capacity_J_per_K_mol_atoms": {"50 K": 10.8, "100 K": 19.5, "200 K": 23.4, "298 K": 24.2, "600 K": 24.8, "1000 K": 24.9}, "isochoric_specific_heat_at_298_K_J_per_g_K": 0.302, "mean_on_site_force_constant_N_per_m": {"Sr": 64, "Ge": 79}, "rms_displacement_along_one_axis_at_298_K_Å": {"Sr": 0.098, "Ge": 0.098}, "rms_displacement_along_one_axis_at_0_K_Å": {"Sr": 0.044, "Ge": 0.045}, "rms_displacement_by_axis_at_298_K_Å": {"Sr": {"a": 0.098, "b": 0.1, "c": 0.096}, "Ge": {"a": 0.101, "b": 0.099, "c": 0.093}}}, "structure": {"cell": {"a": 4.829, "b": 11.385, "c": 4.19}, "sites": [["Sr", "4c", 0, 0.1364, 0.25], ["Ge", "4c", 0, 0.4297, 0.25]], "relaxed_in": "r²SCAN", "starting_structure": "a measured one from the Crystallography Open Database"}, "ground_state": {"method": "r²SCAN", "program": "dft", "energy_above_hull_meV_per_atom": 0, "magnetic_order": "none"}, "notes_on_the_results": {"notes": ["The zone's boundary is listed only where a wave doubles the cell. The softest mode there has 53% of its kinetic energy on Ge and 47% on Sr, and moves the atoms mostly along c. Ge moves furthest.", "The remaining notes are on the crystal's structure and ground state.", "Learned potentials relaxed some other structures of this formula and put them higher, and DFT didn't calculate them, so one may still be lower."]}, "run_times": {"this_property": ["r²SCAN single point (4 atoms, 1,536 k-points): 21 s on 4 vCPUs (AMD EPYC).", "r²SCAN single point, 42 runs: from 18 s (4 atoms, 1,536 k-points) to 91 s (16 atoms, 384 k-points) on 16 vCPUs (AMD EPYC), summing to 39 min.", "phonopy, phonon spectrum and thermal properties from given force constants (4 atoms): 2 s on 4 vCPUs (AMD EPYC).", "phonopy, phonon density of states from given force constants (4 atoms): 1 s on 4 vCPUs (Intel Xeon).", "phonopy, phonon dispersion from given force constants (4 atoms): 1 s on 4 vCPUs (Intel Xeon).", "Together these used 10 vCPU-hours."]}}